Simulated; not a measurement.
{"formula": "La3InC", "space_group": "Pm-3m", "property": "surface energy and work function", "of": {"face": "(1 1 0)", "termination": "half a plane of La, with LaInC at 1.86 Å beneath it as cut"}, "method": {"name": "r²SCAN on a slab", "program": "dft", "known_error": "In our r²SCAN tests, work functions were 0.2 eV too low on average and up to 0.7 (37 faces of 16 crystals), and five elements' mean surface energies within 21% of measurement; compounds' are untested."}, "notes": ["The surface stress is rough: in our test on one face of a metal, it went from 0.8 to 1.9 N/m with the mesh and the thickness.", "The cut leaves half of one plane on each side, and a face that ends in a whole plane can have very different values.", "The cut breaks 20.5 La–La (3.71 Å), 15.4 La–In (3.71 Å) and 5.1 La–C (2.63 Å) bonds per nm², for the two new faces together.", "The slab is bare and stoichiometric. A learned potential (PET-OMat) chose its cut and starting positions, from which r²SCAN relaxed it, with its middle held. A reconstruction may have been missed, and no other thickness was tried."], "values": {"surface_energy_J_per_m2": 0.83, "work_function_eV": 2.08, "tensile_surface_stress_averaged_over_directions_N_per_m": 1.1, "outer_atoms_move_out_from_slab_middle_A": {"La": -0.47}}, "structure": {"cell": {"a": 5.252}, "sites": [["La", "3c", 0, 0.5, 0.5], ["In", "1a", 0, 0, 0], ["C", "1b", 0.5, 0.5, 0.5]], "relaxed_in": "r²SCAN", "starting_structure": "a calculated one from the Materials Project", "slab": {"atoms": 20, "thickness_A": 14.9, "surface_cell": {"a": 5.25, "b": 7.43, "gamma": 90.0}}}, "ground_state": {"method": "r²SCAN", "program": "dft", "energy_above_hull_meV_per_atom": 6, "magnetic_order": "none"}, "run_times": {"this_property": ["The learned potential PET-OMat, first guess at the structure, which DFT may not use (5 atoms): 10 s on 4 vCPUs (AMD EPYC).", "The learned potential PET-OMat, screening and relaxations of candidate slabs, 3 runs (at most 112 atoms): from 51 s (1 face) to 2.4 min (7 faces) on 16 vCPUs, summing to 4.3 min.", "r²SCAN relaxation in a fixed cell, 4 runs (cell with vacuum): from 14 s (15 atoms, 49 k-points, 5 steps) to 2.0 min (50 atoms, 15 k-points, 14 steps) on 16 vCPUs, summing to 3.4 min.", "r²SCAN single point, 5 runs: from 13 s (15 atoms, 121 k-points, cell with vacuum) to 2.5 min (50 atoms, 40 k-points, cell with vacuum) on 16 vCPUs, summing to 6.6 min.", "r²SCAN single point, 3 runs (5 atoms): from 27 s (1,573 k-points) to 75 s (1,584 k-points) on 4 vCPUs (Intel Xeon), summing to 2.9 min.", "Together these used 4.0 vCPU-hours.", "These runs were for 4 cuts of its faces together."]}}